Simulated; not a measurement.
{"formula": "K2NaBrF2", "space_group": "P4/mmm", "property": "spin–orbit splittings at the band edges", "method": {"name": "r²SCAN with spin–orbit coupling", "program": "dft", "known_error": "In our tests on 11 semiconductors with no atom heavier than tellurium, r²SCAN's split-off energies were typically 5% under the measured ones (in Carrier and Wei, arXiv:cond-mat/0403409), while its gaps are usually too narrow, and its spin splittings have had only one test against measurement (Sakano et al., arXiv:1205.3005)."}, "notes": ["The bands, and so the gap, were made self-consistent with spin–orbit coupling, with no atom moved.", "The crystal has an inversion, which with time reversal keeps every level twofold, so no band's spins are split.", "The remaining notes are on the crystal's structure and ground state.", "The gap of a halide in r²SCAN is typically 25 to 35% too narrow, by our tests."], "structure": {"cell": {"a": 4.336, "c": 6.77}, "sites": [["K", "2g", 0, 0, 0.2381], ["Na", "1c", 0.5, 0.5, 0], ["Br", "1d", 0.5, 0.5, 0.5], ["F", "2f", 0, 0.5, 0]], "relaxed_in": "r²SCAN", "starting_structure": "a calculated one from the Alexandria database"}, "values": {"r²SCAN_gap_without_the_coupling_eV": 5.45, "r²SCAN_gap_with_the_coupling_eV": 5.35, "valence_top_at": "Γ", "conduction_bottom_at": "Γ", "valence_spin_splitting_meV": 0, "valence_spin_splitting_coefficient_α_eV_Å": 0, "conduction_spin_splitting_meV": 0, "conduction_spin_splitting_coefficient_α_eV_Å": 0}, "ground_state": {"method": "r²SCAN", "program": "dft", "energy_above_hull_meV_per_atom": 33, "magnetic_order": "none"}, "notes_on_the_results": {"notes": ["Without the coupling, neither edge is a threefold level that lies clear of the other bands, so no split-off energy is given."]}, "run_times": {"this_property": ["r²SCAN+SOC single point with band energies (6 atoms, 64 k-points, with a search for the band edges over many further k-points): 6 s on 16 vCPUs (Intel Xeon)."]}}